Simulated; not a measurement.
{"formula": "GdFePoO6", "space_group": "P-31c", "property": "effective masses", "method": {"name": "r²SCAN+U without spin–orbit coupling or phonons, as the bare bands' conductivity masses, averaged over each edge's carriers at 300 K", "program": "The DFT code and BoltzTraP2 26.3.1", "known_error": "We have no test on magnets, whose masses depend strongly on the functional and the U."}, "notes": ["A carrier's mass is the harmonic mean over directions.", "The distance to the next band is the least at one k-point, among the states within 0.1 eV of the edge.", "A density-of-states mass is that of one band with both spins which would hold as many carriers.", "Spin–orbit coupling on its heavy atoms can change the masses markedly.", "The moments are held in their order, which a real crystal may have lost at 300 K. Another order, even of nearly the same energy, can halve or double a heavy mass.", "These masses can depend strongly on the U, and with the same U two codes differed by a quarter in one of our tests. Real carriers in such a crystal may hop as small polarons, which are left out.", "Coordinates of k are in the reciprocal axes of the conventional cell.", "The remaining notes are on the crystal's structure and ground state.", "Nearly all the compounds of Po from which the hull is built are copies of like elements' compounds, so a missing competing phase is likelier than usual.", "Without spin–orbit coupling, the gap in r²SCAN+U of a compound of Pb, Bi or Po can be far wider than the real one, as it is in PbTe and Bi₂Te₃.", "r²SCAN+U can choose the wrong magnetic order, or give one to a crystal that really has none."], "caution": "The crystal's structure or ground state is in some doubt; see the notes after the results.", "values": {"electron_mass_mₑ": 1.1, "electron_masses_by_direction_mₑ": {"in the ab plane": 0.84, "along c": 3.9}, "electron_density_of_states_mass_mₑ": 0.73, "effective_density_of_conduction_states_at_300_K_per_cm3": 1.6e+19, "conduction_bottom_at": "Γ", "distance_to_the_next_conduction_band_of_its_spin_eV": 0.0, "distance_to_the_conduction_bottom_of_the_other_spin_eV": 0.17, "hole_mass_mₑ": 2.8, "hole_masses_by_direction_mₑ": {"in the ab plane": 2.4, "along c": 4.3}, "hole_density_of_states_mass_mₑ": 3.2, "effective_density_of_valence_states_at_300_K_per_cm3": 1.4e+20, "valence_top_at": "near k = (0.65, −0.31, 0.47)", "distance_to_the_next_valence_band_of_its_spin_eV": 0.0, "distance_to_the_valence_top_of_the_other_spin_eV": 0.65}, "structure": {"cell": {"a": 5.301, "c": 9.942}, "sites": [["Gd", "2b", 0, 0, 0], ["Fe", "2c", "1/3", "2/3", 0.25], ["Po", "2d", "2/3", "1/3", 0.25], ["O", "12i", -0.0018, 0.3583, 0.6377]], "relaxed_in": "r²SCAN+U (U = 2.5 eV on Fe)", "starting_structure": "a guess, made by putting other elements into another crystal's structure, with its cell estimated from like compounds, by learned potentials and a fit to DFT's volumes"}, "ground_state": {"method": "r²SCAN+U", "program": "dft", "energy_above_hull_meV_per_atom": 55, "magnetic_order": "ferromagnetic", "kind_of_order_is_decided_in_this_method": false}, "notes_on_the_results": {"notes": ["The remaining notes are on the crystal's structure and ground state.", "The magnetic order is undecided, since the runs disagree on how the lowest states rank.", "The magnetic order is in doubt, since the runs that ranked the orders may have filled the orbitals differently."]}, "run_times": {"this_property": ["r²SCAN+U single point with band energies, 7 runs (18 atoms, 48 k-points, spin-polarised): from 14 s (bands at 40 k-points) to 2.1 min (bands at 320 k-points) on 16 vCPUs, summing to 5.2 min.", "r²SCAN+U single point with band energies (18 atoms, 48 k-points, bands at 1 k-point, spin-polarised): 56 s on 4 vCPUs (Intel Xeon).", "BoltzTraP2, band interpolation and Boltzmann transport (18 atoms, 7 bands, 220 irreducible k-points): 9 s on 4 vCPUs (AMD EPYC).", "Together these used 87 vCPU-minutes."]}}